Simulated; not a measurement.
{"title": "A matched pair for the selective deposition of HfO₂: HfCl₄, with OctSH as the inhibitor, on W(110) and on Si₃N₄", "precursor": "HfCl₄ [hafnium tetrachloride]", "inhibitor": "OctSH [1-octanethiol]", "co-reactant": "H₂O [water]", "series": ["Selective deposition: each precursor, after OctSH [1-octanethiol], on two surfaces. The first is bare W(110), and the second is amorphous Si₃N₄ with 4.3 NH₂ and 4.3 NH per nm²", "Selective deposition: HfCl₄ [hafnium tetrachloride], after each inhibitor, on two surfaces. The first is bare W(110), and the second is amorphous Si₃N₄ with 4.3 NH₂ and 4.3 NH per nm²"], "method": "Plane-wave PAW DFT, on periodic slabs. Learned potentials quenched any glass and proposed the poses and paths, and r²SCAN+rVV10 refined the lowest, so it gives the structures, bond lengths and charges. The other functionals' energies are single points on those structures, with hybrids only where the slab has a gap. A lower pose or path may exist, and only a few sorts of first reaction were searched. On a layer those were up to three sorts at what is left of the surface, and one attack on the inhibitor.", "known_errors": "Such calculations failed our test of whether they predict a measured selectivity. A kinetic rule, which we fixed beforehand, turned their energies into a call of growth on one surface, on the other, or with no selectivity. It was right for 22 of 50 published cases (44%), where always saying “no selectivity” is right for 25. Of the 25 selective cases it got 6 and had 3 backwards, and it called 9 of the other 25 selective. Where all the functionals agreed it was right for 19 of 38. On 24 further cases it got 11, as does that same guess. This tests the slabs, the energies and that rule together, and says nothing of any one energy's accuracy. The simpler comparisons of rates that are given here weren't tested themselves, and neither they nor the methods' agreement should be read as a forecast of whether or where a film grows. Each surface is one small, ideal patch, which is taken to stay as it is. A rate is that of the most reactive site that was found, however scarce, so a face with few such sites can seem as reactive as one with many. Steps, grain boundaries, dirt, later reactions, the precursor's decomposition in the gas and the growth of nuclei are left out, so a ratio of first steps' rates isn't a film's selectivity. This method's transition states missed our check against measurements: r²SCAN+rVV10 put 18 of 19, mostly of small molecules on silicon and metals, lower against the gas than experiments do, and was off by 0.38 eV on average (76% of their mean size, or 3.7 decades in a rate at 250 °C), and rev-vdW-DF2 by 0.30 eV (59%). A second check judged r²SCAN+rVV10's mean errors by pass marks that we fixed beforehand. Its measurements are mostly of small molecules, and its desorptions mostly of weakly bound ones, near 200 K. The 55 free-energy barriers to desorption from metals were 22% off, mostly too high, which passes, but is no better than guessing one value for all (rev-vdW-DF2 was 30% off, mostly too low, and misses). Without Au and Ag r²SCAN+rVV10's error is 32%, which would miss. The 31 on bare oxides and graphite were 18% off, which passes (rev-vdW-DF2 was 29% off, and misses). The 20 prefactors of desorption were 1.5 decades off, mostly too high, which only just passes, but is no better than guessing one value for all. The 16 free-energy barriers to a first reaction on metals were 26% off, mostly too low, which misses (rev-vdW-DF2 was 26% off, mostly too low, and misses). The 14 free-energy barriers to a layer's decomposition on metals were 51% off, mostly too high, which misses, and is no better than guessing one value for all (rev-vdW-DF2 was 50% off, and misses). The worst was four times too high, in a perfect layer that left its fragments no free site, and 3 more layers gave no value. The 10 chances that a precursor reacts at a collision were 4.2 decades off, too high in 8, which misses, and is no better than guessing one value for all (rev-vdW-DF2 was 4.0 decades off, too high in 8, and misses). About half of those references are our estimates from the dose that saturates a face, whereas the calculation is for its best site. The 12 chances that H₂ or CH₄ reacts at a collision with a metal were 1.6 decades off, too high in 12, which passes (rev-vdW-DF2 was 1.0 decades off, too high in 10, and passes). The 43 full layers' densities were 27% off, which misses. On metals the outcome was right for 42 of 43 molecules that react on heating, and 18 of 27 that leave whole, which misses. Another 5 of its slowest cases hadn't ended. No rate was checked for a precursor of Mo, Ru or Hf, on a native oxide, or for any precursor on a layer. The Si₃N₄ slab isn't in its lowest form. The values here count from the slab as it was prepared, unless they say otherwise.", "definitions": "Energies are electronic ones, in eV, with no zero-point term. A binding energy, a top and a reaction energy count from the surface and the molecule apart, and are negative where they lie lower. A reaction's top is its highest saddle, or what stands in for one, and its products may lie higher still. Its barrier is that top above the whole molecule's bound state, as it's given. No barrier was searched between that state and the gas or a path's start, so the desorption barrier is taken as the binding's size. A reaction's values are those of the site where its path was followed, and its product may lie lower at another. A table of the fastest reaction's rates takes each method's own fastest at each temperature. But on a layer each reaction's way in from the gas was followed too, and gives the top where it's the harder step. A layer's loss counts from the intact layer, with any co-reactant apart. It's that of one of the better-held molecules, so a weaker one may go sooner, and the last ones later. A method that has no value for it is given r²SCAN+rVV10's in the fates. Those and the uptakes are a freshly dosed layer's, before any co-reactant. A star marks what is bound to the surface, and ·H a molecule or ligand that has taken up a hydrogen.", "rates": {"about": "Rates are by transition-state theory, from each named method's energies on r²SCAN+rVV10's structures, with a value for each temperature. The spread is the range of the methods' logarithms. rev-vdW-DF2 and optB88-vdW are close kin, so their agreement shows little. Gases are ideal, with their translation, rigid rotation, symmetry number and spin. Calculated vibrations are r²SCAN+rVV10's harmonic ones, of the whole molecule and of the surface's light atoms that it engages. A small imaginary one counts as real, and any under 50 cm⁻¹ is raised to that. Vibrations from the clean face are r²SCAN+rVV10's harmonic ones for the same sort of state without the inhibitor, so they leave out any entropy that crowding takes. Estimated vibrations come from a rule of ours, which turns a gas's rigid motions into soft vibrations and is fitted to calculated ones, so their prefactors are only typical ones. On 919 calculated states, most of them outside that fit, it misses the free energy's thermal part by 12% on average (about 13-fold in a rate at 280 °C), and by far more with bulky ligands, so it's shifted to match a like calculated state where there is one. Every site is taken to cover 0.2 nm², to match the calculated one, to ignore its neighbours and to trap each molecule that strikes it while it's empty. Desorption follows from that by detailed balance. “At once” marks a constant over kT/h, about 10¹³ s⁻¹, where this theory fails and no spread is given. A reaction's rate is how fast an unreacted site is converted for good, if that were its only reaction. A product can fall back until its by-product leaves, or until a further step uses it up, which is assumed to take a second. Only the time that a site spends unreacted is counted, so a rate can exceed that step's. A layer's group that leaves as a molecule counts as lost only once it's in the gas. An H atom that splits off an arriving molecule on a metal is assumed not to return. The rate includes the wait for a molecule, so it can't exceed the collisions, and methods that all reach that limit may still differ on the barrier. Tunnelling, other conformers and a weakly bound molecule's free gliding are left out, so the spread isn't the whole error. These are single steps on an ideal face, and not rates of growth.", "celsius": [150, 250, 350], "pressures_Pa": {"precursor": 10, "inhibitor": 100, "co-reactant": 100}}, "surfaces": {"W(110)": {"is": "bare W(110)", "work_function_eV": {"r²SCAN+rVV10": 4.99}}, "Si₃N₄": {"is": "amorphous Si₃N₄ with 4.3 NH₂ and 4.3 NH per nm²", "note": "This is one patch of 1.2 nm² of one glass, whose sites differ from each other and from other patches'. Its top has tetrahedra that share an edge, which may be unusually reactive.", "slab's_band_edges_from_the_vacuum_eV": {"r²SCAN+rVV10": {"highest_filled": -4.53, "lowest_empty": -0.76}, "HSE06-D3(BJ)": {"highest_filled": -5.15, "lowest_empty": -0.75}}}}, "precursor_on_the_clean_surfaces": {"W(110)": {"whole_molecule": {"held_by": "4 bonds between its Hf and the face's W and 3 bonds between its Cl and the face's W", "shortest_distances_Å": {"its Hf to the face's W": 2.76, "its Cl to the face's W": 2.51}, "its_most_stretched_bond": "Hf–Cl, by 10%", "bader_charge_of_the_bound_molecule_e": -0.65, "binding_energy_eV": {"r²SCAN+rVV10": -3.09, "rev-vdW-DF2": -2.74, "optB88-vdW": -2.7, "spread": "0.39 eV (13%)"}, "vibrations": "calculated", "desorption": {"log10_prefactor_per_second_at_250_C": 17.4, "log10_rate_constant_per_second": {"r²SCAN+rVV10": [-18.1, -11.3, -6.7], "rev-vdW-DF2": [-14.0, -8.0, -3.9], "optB88-vdW": [-13.5, -7.6, -3.6], "spread": [4.6, 3.7, 3.1]}}}, "fastest_reaction_by_r²SCAN+rVV10_at_250_C": {"equation": "HfCl₄ → HfCl₃* + Cl*", "doubts": ["Some of these results are doubtful; see the notes after them."], "sort": "scission of its Hf–Cl bond", "lengths_at_its_top_Å": {"Hf–Cl, parting": 3.27}, "bader_charge_of_the_gas's_atoms_at_its_end_e": -1.16, "reaction_energy_eV": {"rev-vdW-DF2": -2.66, "optB88-vdW": -2.48}, "vibrations": "calculated", "log10_prefactor_per_second_at_250_C": 12.2, "notes_on_the_results": {"doubts": ["By r²SCAN+rVV10 at 250 °C its product mostly falls back, so its rate rests on the assumed further step, and would be higher if that is quicker, as when its parts move apart on the metal or one of them desorbs."]}}}, "Si₃N₄": {"cell": "1.16 nm², 105 atoms before the gas, 1×1 k-points and 510 eV", "whole_molecule": {"held_by": "2 bonds between its Hf and the face's N and 1 hydrogen bond between its Cl and the face's H", "shortest_distances_Å": {"its Hf to the face's N": 2.32, "its Cl to the face's H": 2.37}, "its_most_stretched_bond": "Hf–Cl, by 7%", "bader_charge_of_the_bound_molecule_e": -0.2, "binding_energy_eV": {"r²SCAN+rVV10": -2.08, "rev-vdW-DF2": -1.84, "optB88-vdW": -2.03, "HSE06-D3(BJ)": -2.35, "ωB97M-V": -2.29, "spread": "0.51 eV (25%)"}, "vibrations": "calculated", "desorption": {"log10_prefactor_per_second_at_250_C": 17.7, "log10_rate_constant_per_second": {"r²SCAN+rVV10": [-5.6, -1.1, 1.9], "rev-vdW-DF2": [-2.8, 1.1, 3.8], "optB88-vdW": [-5.0, -0.7, 2.3], "HSE06-D3(BJ)": [-8.9, -3.8, -0.3], "ωB97M-V": [-8.2, -3.2, 0.1], "spread": [6.1, 4.9, 4.1]}}}, "fastest_reaction_by_r²SCAN+rVV10_at_250_C": {"equation": "N–H* + HfCl₄ → N–HfCl₃* + HCl", "sort": "exchange of its Cl with the face's N–H", "lengths_at_its_top_Å": {"N–H, parting": 1.52, "Hf–Cl, parting": 4.18, "Hf–N, forming": 2.13}, "reaction_energy_with_the_by_product_in_the_gas_eV": {"r²SCAN+rVV10": -0.81, "rev-vdW-DF2": -0.64, "optB88-vdW": -0.76, "HSE06-D3(BJ)": -1.02, "ωB97M-V": -0.99, "spread": "0.38 eV (47%)"}, "desorption_barrier_of_the_by_product_eV": {"r²SCAN+rVV10": 0.48, "rev-vdW-DF2": 0.44, "optB88-vdW": 0.48, "HSE06-D3(BJ)": 0.49, "ωB97M-V": 0.37, "spread": "0.12 eV (25%)"}, "vibrations": "calculated", "log10_prefactor_per_second_at_250_C": 12.0}}}, "inhibitor_on_the_clean_surfaces": {"W(110)": {"cell": "1.48 nm², 84 atoms before the gas, 3×3 k-points and 510 eV", "whole_molecule": {"held_by": "2 bonds between its S and the face's W", "shortest_distances_Å": {"its S to the face's W": 2.42}, "bader_charge_of_the_bound_molecule_e": -0.31, "binding_energy_eV": {"r²SCAN+rVV10": -2.61, "rev-vdW-DF2": -2.27, "optB88-vdW": -2.3, "spread": "0.34 eV (13%)"}, "vibrations": "calculated", "desorption": {"log10_prefactor_per_second_at_250_C": 20.2, "log10_rate_constant_per_second": {"r²SCAN+rVV10": [-10.8, -4.8, -0.8], "rev-vdW-DF2": [-6.7, -1.5, 1.9], "optB88-vdW": [-7.1, -1.8, 1.7], "spread": [4.1, 3.3, 2.7]}}}, "fastest_reaction_by_r²SCAN+rVV10_at_250_C": {"equation": "OctSH → C₈H₁₇S* + H*, by S–H scission", "doubts": ["Some of these results are doubtful; see the notes after them."], "sort": "scission of its S–H bond", "lengths_at_its_top_Å": {"S–H, parting": 1.43}, "bader_charge_of_the_gas's_atoms_at_its_end_e": -1.14, "vibrations": "calculated", "log10_prefactor_per_second_at_250_C": 12.7, "notes_on_the_results": {"doubts": ["On its path the molecule comes near its periodic image, so the values include that contact."]}}, "other_reactions": [{"equation": "OctSH → C₈H₁₇S* + H*", "doubts": ["Some of these results are doubtful; see the notes after them."], "notes_on_the_results": {"doubts": ["On its path the molecule comes near its periodic image, so the values include that contact.", "Its reaction energy is that of a lower form of the product, to which no way was calculated."]}}, {"equation": "OctSH → C₈H₁₇S* + H*, by C–H scission", "doubts": ["Some of these results are doubtful; see the notes after them."], "notes_on_the_results": {"doubts": ["On its path the molecule comes near its periodic image, so the values include that contact."]}}]}, "Si₃N₄": {"cell": "2.33 nm², 210 atoms before the gas, 1×1 k-points and 510 eV", "whole_molecule": {"held_by": "1 hydrogen bond between its H and the face's N and 1 hydrogen bond between its S and the face's H", "shortest_distances_Å": {"its H to the face's N": 2.0, "its S to the face's H": 2.45}, "bader_charge_of_the_bound_molecule_e": -0.05, "binding_energy_eV": {"r²SCAN+rVV10": -1.03, "rev-vdW-DF2": -0.96, "optB88-vdW": -1.23, "HSE06-D3(BJ)": -1.2, "ωB97M-V": -1.08, "spread": "0.27 eV (26%)"}, "vibrations": "calculated", "desorption": {"log10_prefactor_per_second_at_250_C": 19.3, "log10_rate_constant_per_second": {"r²SCAN+rVV10": [8.1, 10.2, 11.7], "rev-vdW-DF2": [9.0, 11.0, 12.3], "optB88-vdW": [5.8, 8.4, 10.1], "HSE06-D3(BJ)": [6.1, 8.7, 10.4], "ωB97M-V": [7.6, 9.8, 11.3], "spread": [3.2, 2.6, 2.2]}}}, "fastest_reaction_by_r²SCAN+rVV10_at_250_C": {"equation": "NH₂* + OctSH → C₈H₁₇S* + NH₃", "sort": "condensation of its S–H with the face's N–H group", "lengths_at_its_top_Å": {"S–H, parting": 2.28, "H–N, forming": 1.03, "Si–S, forming": 2.82}, "reaction_energy_with_the_by_product_in_the_gas_eV": {"r²SCAN+rVV10": -0.42, "rev-vdW-DF2": -0.42, "optB88-vdW": -0.61, "HSE06-D3(BJ)": -0.62, "ωB97M-V": -0.49, "spread": "0.20 eV (48%)"}, "desorption_barrier_of_the_by_product_eV": {"r²SCAN+rVV10": 0.53, "rev-vdW-DF2": 0.5, "optB88-vdW": 0.55, "HSE06-D3(BJ)": 0.54, "ωB97M-V": 0.53, "spread": "0.05 eV (9%)"}, "vibrations": "calculated", "log10_prefactor_per_second_at_250_C": 11.8}, "other_reactions": [{"equation": "OctSH → C₈H₁₇S* + H*, by S–H scission, opening one of the face's Si–N bonds", "notes_on_the_results": {"doubts": ["At 250 °C its product mostly falls back."]}}]}}, "inhibitor_layers": {"W(110)": {"form": "a layer of C₈H₁₇S from OctSH, held by S–W bonds (OctSH → C₈H₁₇S* + ½ H₂)", "molecules_in_the_cell": 9, "molecules_per_nm2": 6.1, "height_Å": 13.2, "bonds_to_the_face": {"S–W": {"for_each_molecule": 3.0, "mean_Å": 2.59}}, "share_of_the_face_hidden_from_above": 0.99, "widest_opening_from_above_Å": 0.2, "widest_opening_with_one_missing_Å": 2.8, "energy_of_adding_the_first_eV": {"r²SCAN+rVV10": -3.28, "rev-vdW-DF2": -2.97, "optB88-vdW": -3.04, "spread": "0.31 eV (9%)"}, "loss_by_heat": {"equation": "C₈H₁₇S* → C₈H₁₇* + S*", "doubts": ["Some of these results are doubtful; see the notes after them."], "reaction_energy_eV": {"r²SCAN+rVV10": 0.29, "rev-vdW-DF2": 0.25, "optB88-vdW": 0.24, "spread": "0.05 eV (17%)"}, "vibrations": "calculated and estimated", "log10_rate_of_crossing_its_top_per_molecule_per_second": {"r²SCAN+rVV10": [5.0, 6.6, 7.6], "rev-vdW-DF2": [6.0, 7.4, 8.3], "optB88-vdW": [6.1, 7.4, 8.3], "spread": [1.1, 0.8, 0.7]}, "notes_on_the_results": {"doubts": ["By r²SCAN+rVV10 at 250 °C its product mostly falls back, so its rate of crossing is an upper limit on its decomposing by this path.", "In C₈H₁₇S* → C₈H₁₇* + S* nothing was followed to the gas. Its products lie where the path ended, which may be far above their lowest places. So the molecule may decompose nearly as fast as it crosses that top."]}}, "loss_by_H₂O": {"equation": "C₈H₁₇S* + H₂O → OctSH + OH*", "doubts": ["Some of these results are doubtful; see the notes after them."], "note": "In r²SCAN+rVV10 its top is crossed far faster than this, and the rate is set by the escape of what leaves.", "reaction_energy_with_the_by_product_adsorbed_eV": {"r²SCAN+rVV10": 0.93, "rev-vdW-DF2": 0.91, "optB88-vdW": 0.82, "spread": "0.11 eV (12%)"}, "reaction_energy_with_the_by_product_in_the_gas_eV": {"r²SCAN+rVV10": 2.23, "rev-vdW-DF2": 2.22, "optB88-vdW": 2.66, "spread": "0.44 eV (20%)"}, "the_same_with_the_product_settled_to_a_lower_form_which_the_rates_do_not_use_eV": {"r²SCAN+rVV10": 2.09, "rev-vdW-DF2": 1.94, "optB88-vdW": 2.37, "spread": "0.43 eV (21%)"}, "vibrations": "calculated", "notes_on_the_results": {"doubts": ["A stretch of its way has no located saddle, and a higher one may lie there.", "This is of H₂O's binding. No bound state of the whole molecule was found."]}}}, "Si₃N₄": {"form": "a layer of C₈H₁₇S from OctSH, held by S–Si bonds, in place of some of the face's NH₂ (OctSH + NH₂* → C₈H₁₇S* + NH₃)", "molecules_in_the_cell": 4, "molecules_per_nm2": 3.4, "height_Å": 8.1, "bonds_to_the_face": {"S–Si": {"for_each_molecule": 1.0, "mean_Å": 2.15}}, "share_of_the_face_hidden_from_above": 0.98, "widest_opening_from_above_Å": 0.9, "widest_opening_with_one_missing_Å": 1.9, "face's_protons_left_in_the_cell": {"N–H": 7}, "energy_of_adding_the_first_eV": {"r²SCAN+rVV10": -0.71, "rev-vdW-DF2": -0.7, "optB88-vdW": -0.92, "HSE06-D3(BJ)": -0.94, "ωB97M-V": -0.79, "spread": "0.24 eV (34%)"}, "notes_on_the_results": {"doubts": ["By r²SCAN+rVV10 this form wouldn't be taken up in 100 s at 100 Pa and then stay for a second, between 100 and 300 °C, so the layer may not form."]}}}, "precursor_on_a_full_layer": {"W(110)": {"note": "These take the layer as given, though r²SCAN+rVV10 doesn't show it to stay at 150 or 250 or 350 °C.", "cell": "1.48 nm², with 318 atoms in the slab and its layer, 2×2 k-points and a cutoff of 510 eV", "whole_molecule": {"held_by": "no bond or hydrogen bond, going by distances", "shortest_distances_Å": {"its Hf to an inhibitor's H": 2.84}, "height_of_its_Hf_above_the_undisturbed_layer's_highest_heavy_atom_Å": 3.6, "bader_charge_of_the_bound_molecule_e": -0.01, "binding_energy_eV": {"r²SCAN+rVV10": -0.29, "rev-vdW-DF2": -0.26, "optB88-vdW": -0.41, "spread": "0.15 eV (52%)"}, "vibrations": "estimated", "desorption": {"log10_rate_constant_per_second": {"r²SCAN+rVV10": ["at once", "at once", "at once"], "rev-vdW-DF2": ["at once", "at once", "at once"], "optB88-vdW": ["at once", "at once", "at once"]}}}, "fastest_reaction_by_r²SCAN+rVV10_at_250_C": {"equation": "HfCl₄ → HfCl₃* + Cl*", "doubts": ["Its way in between the inhibitors wasn't followed all the way from the gas, and may have a higher point.", "Some of these results are doubtful; see the notes after them."], "sort": "scission of its Hf–Cl bond", "lengths_at_its_top_Å": {"Hf–Cl, parting": 3.92}, "reaction_energy_eV": {"r²SCAN+rVV10": 2.38, "rev-vdW-DF2": 2.83}, "vibrations": "from the clean face and estimated", "log10_prefactor_per_second_at_250_C": 11.3, "notes_on_the_results": {"doubts": ["By r²SCAN+rVV10 at 250 °C its product mostly falls back, so its rate rests on the assumed further step, and would be higher if that is quicker.", "Its saddle wasn't followed down to the reactants and the products."]}}}, "Si₃N₄": "It wasn't calculated, since this layer isn't shown to stay at any of these temperatures, by any of the methods."}, "precursor_on_a_layer_with_one_molecule_missing": {"W(110)": {"note": "These take the layer as given, though r²SCAN+rVV10 doesn't show it to stay at 150 or 250 or 350 °C.", "cell": "1.48 nm², with 292 atoms in the slab and its layer, 2×2 k-points and a cutoff of 510 eV", "whole_molecule": {"held_by": "no bond or hydrogen bond, going by distances", "shortest_distances_Å": {"its Hf to an inhibitor's H": 3.14}, "height_of_its_Hf_above_the_undisturbed_layer's_highest_heavy_atom_Å": 1.5, "bader_charge_of_the_bound_molecule_e": -0.05, "binding_energy_eV": {"r²SCAN+rVV10": -0.34, "rev-vdW-DF2": -0.22, "optB88-vdW": -0.42, "spread": "0.20 eV (59%)"}, "vibrations": "estimated", "desorption": {"log10_rate_constant_per_second": {"r²SCAN+rVV10": ["at once", "at once", "at once"], "rev-vdW-DF2": ["at once", "at once", "at once"], "optB88-vdW": [12.8, "at once", "at once"]}}}}, "Si₃N₄": "It wasn't calculated, since this layer isn't shown to stay at any of these temperatures, by any of the methods."}, "comparison": {"about": "These are calculated steps on ideal slabs, and no forecast of whether or where a film grows, even where the methods agree. A rule that we built on such steps called 22 of 50 published cases of selective deposition rightly (44%), where always saying “no selectivity” gets 25. What follows comes from the same states as the rates above. The precursor's uptake is how often an empty site gains it for at least a second. Where the bound molecule stays that long, every collision is assumed to count, less any that a calculated saddle before that state turns back. Otherwise it's the collisions times the chance of its likeliest reaction that leaves its central atom there. It has a range where a product can fall back or carry that atom off, or where the whole molecule, if it ignored its neighbours, would fill most sites but leaves within a second, as the further step that uses that state up takes a second or no time. Where r²SCAN+rVV10 has a by-product leave within that second, its calculated exit is the further step, and gives no range. By our own criterion the inhibitor stays where a lone molecule takes the layer's form within 100 s at 100 Pa, and then can't return to the gas within a second. A form that loses an H to a metal, or an acidic one to a bare metallic nitride's N or a metal's adsorbed O (whose hop to the metal is assumed), stays instead unless it's over 0.2 eV uphill in free energy, with that H adsorbed or gone as H₂ at 0.1 Pa, and always where we lack the H's energy. The layer is then taken to be complete, unless heat removes one of its molecules, or takes one over the top of a scission on a metal (other than a β hydrogen's), within a second, which may only thin it, and the precursor then has no rate. Nor has it where a form that wouldn't last crosses such a top, or loses one of two fragments other than H, sooner than it returns to the gas. Otherwise, where no form stays the surface is taken to be clean, though a few molecules may still break there, and where only another form does, whose layer wasn't calculated, the precursor has no rate. A layer is full by our own cut-off on what a further molecule gains, and a missing molecule's site is as it was before the inhibitor came. Further bonds, cross-links and reactions of a molecule's leftover ligands are left out, and only a few sorts of loss were searched. A form that has given off a by-product is assumed not to return, though on a hydroxylated oxide it might, by taking a neighbouring OH's proton.", "the_inhibitor's_fate": {"W(110)": {"r²SCAN+rVV10": ["thins or decomposes", "thins or decomposes", "thins or decomposes"], "rev-vdW-DF2": ["thins or decomposes", "thins or decomposes", "thins or decomposes"], "optB88-vdW": ["thins or decomposes", "thins or decomposes", "thins or decomposes"]}, "Si₃N₄": {"r²SCAN+rVV10": ["reacts too slowly to stay", "reacts too slowly to stay", "reacts too slowly to stay"], "rev-vdW-DF2": ["reacts too slowly to stay", "reacts too slowly to stay", "reacts too slowly to stay"], "optB88-vdW": ["reacts too slowly to stay", "reacts too slowly to stay", "reacts too slowly to stay"], "HSE06-D3(BJ)": ["reacts too slowly to stay", "reacts too slowly to stay", "reacts too slowly to stay"], "ωB97M-V": ["reacts too slowly to stay", "reacts too slowly to stay", "reacts too slowly to stay"]}}, "log10_of_the_precursor's_uptake_on_W(110)_over_that_on_Si₃N₄": {"without the inhibitor": {"r²SCAN+rVV10": [0.0, 0.0, 0.0], "rev-vdW-DF2": [0.0, 0.0, 0.0], "optB88-vdW": [0.0, 0.0, 0.0], "spread": [0.0, 0.0, 0.0]}}, "at_250_C": {"the inhibitor": "By r²SCAN+rVV10, on W(110) the inhibitor thins or decomposes, and on Si₃N₄ it reacts too slowly to stay. On W(110) heat breaks up a better-held molecule of the layer in very roughly 10^-7 s (C₈H₁₇S* → C₈H₁₇* + S*, +0.3 eV), though its fragments may rejoin. What that leaves can differ from the calculated gap. On Si₃N₄ the inhibitor would react in about 10^4.3 s, so a longer dose or a slightly lower barrier would leave some of it.", "without the inhibitor": "By r²SCAN+rVV10, on W(110) the precursor binds by 3.1 eV and stays, and is assumed to be taken up at every collision, which is an upper limit, as any barrier on its way in is left out. On Si₃N₄ the precursor binds by 2.1 eV and stays, and is assumed to be taken up at every collision, which is an upper limit, as any barrier on its way in is left out. Its calculated uptake is within tenfold on the two by all 3 methods. It's over 1 s⁻¹ on both by all 3 methods."}}}